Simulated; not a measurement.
{"formula": "SrCuPuSe3", "space_group": "Cmcm", "property": "magnetic ordering temperature, exchange couplings and magnons", "method": {"name": "r²SCAN+rVV10 fit to collinear orders' energies, with a classical Monte Carlo", "program": "The DFT code and UppASD 6.0.2", "known_error": "Our tests had too few crystals with such spins to give its error."}, "notes": ["These values belong to the calculated collinear order, which may well not be the real one, and another order would have others.", "The couplings are from the energies of collinear orders, with the relaxed crystal held. 12 runs were made, in cells of up to 24 atoms. The k-meshes have 32 to 80 points.", "The Curie–Weiss temperature is much rougher than an ordering temperature, and can have the wrong sign where couplings compete.", "With the same couplings, quantum spins S would have mean-field and Curie–Weiss temperatures (S + 1)/S times as large as these classical ones.", "The remaining notes are on the crystal's structure and ground state.", "A partly filled 5f shell has several states in r²SCAN, and a calculation can end in one that is up to 0.1 eV per atom above the lowest, with another gap and another ranking of the magnetic orders.", "r²SCAN puts the filled 5f levels of plutonium too high and the empty ones too low, so the real gap may be much wider than r²SCAN's.", "r²SCAN+rVV10 can choose the wrong magnetic order, or give one to a crystal that really has none."], "caution": "Some of these results are doubtful; see the notes after them.", "values": {"curie_temperature_K": null}, "structure": {"cell": {"a": 4.112, "b": 13.477, "c": 10.784}, "sites": [["Sr", "4c", 0, 0.2497, 0.25], ["Cu", "4c", 0, 0.5298, 0.25], ["Pu", "4a", 0, 0, 0], ["Se", "4c", 0, 0.922, 0.25], ["Se", "8f", 0, 0.3587, 0.572]], "relaxed_in": "r²SCAN+rVV10", "starting_structure": "a calculated one from the Open Quantum Materials Database"}, "ground_state": {"method": "r²SCAN+rVV10", "program": "dft", "energy_above_hull_meV_per_atom": 0, "magnetic_order": "ferromagnetic", "kind_of_order_is_decided_in_this_method": false}, "notes_on_the_results": {"notes": ["The fit is too poor for any of the figures below to be given as a value. Such a misfit comes from couplings of more than two spins, from orbitals that are filled differently in different orders, or from longer couplings than could be fitted.", "They are fitted to E = −Σ J e·e over pairs of unit vectors, so a positive J favours parallel spins. There are 4 couplings, out to 7.0 Å, which take in those of longer bonds. Of the couplings, 2 are too small to tell from none, and taken as none. The model lacks a coupling between spins two steps apart along a row of neighbours, at 8.2 Å, which no order in a merely doubled cell can show. The fit misses the energies by 8.0 meV per spin, where those energies span 51 meV per spin. The spins are Pu 5.0 μB, by the orders' net moments. Spin–orbit coupling is left out, and the functional describes the f moments of Pu badly, so what follows may be far from the truth.", "The chief couplings in meV, each with the first atom's number of such neighbours: Pu–Pu +11.2 (2 at 5.39 Å), +4.4 (4 at 6.78 Å).", "All of one atom's couplings add up to: Pu +40.0 meV.", "In the model this order is stable against every small turn, so no spiral, canting or other order lies lower.", "In a classical Monte Carlo (UppASD) it orders at 75 K, against 155 K in mean field. In one direction its order has next to no stiffness, since its layers or chains are hardly coupled or since couplings cancel, and a lone layer or chain of such spins never quite orders. So the Monte Carlo's figure is only an estimate: the temperature at which the order spreads across the finite sample that was simulated, or across one of its layers. Whether and where the real crystal orders would depend on its anisotropy and on quantum fluctuations, which are left out. The Curie–Weiss temperature is +155 K for these classical spins.", "Magnons, by UppASD's linear spin-wave theory without anisotropy: their band is 32 meV wide, and some spins twist almost freely, at least in one direction, so no stiffness is given for the long waves.", "The remaining notes are on the crystal's structure and ground state.", "The ground state's moments on plutonium are the spins alone, without the orbital moments that spin–orbit coupling brings. The real moments on plutonium, and their order, may be quite different, or they may vanish.", "The magnetic order is undecided, since the lowest states are too close to rank with confidence.", "The gap depends on the order: in r²SCAN+rVV10 and on the same k-points, another state, with opposed spins and no net moment, has a gap that is 0.05 eV wider."]}, "run_times": {"this_property": ["r²SCAN+rVV10 single point, 12 runs (spin-polarised): from 33 s (12 atoms, 80 k-points) to 13 min (24 atoms, 40 k-points) on 16 vCPUs, summing to 71 min.", "r²SCAN+rVV10 single point, with its SCF unconverged (12 atoms, 80 k-points, spin-polarised): 6.4 min on 4 vCPUs (Intel Xeon).", "UppASD, classical Heisenberg Monte Carlo temperature scan with the model's ground state and spin waves (2 spins and 6 couplings per cell, supercells of some thousands of spins): 36 s on 16 vCPUs (Intel Xeon).", "Together these used 20 vCPU-hours."]}}